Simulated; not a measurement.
{"formula": "La2Pd3Zn2", "space_group": "Cmcm", "property": "electric field gradients and quadrupole couplings", "method": {"name": "r²SCAN", "program": "our DFT code", "known_error": "In our tests on 74 crystals, 83 quadrupole couplings of various elements lay typically 10% from the measured ones, and within 25% four times in five, though small ones can be far off."}, "notes": ["The gradients are for atoms at rest. Vzz is the tensor's principal value of largest size. A coupling is the size of eQVzz/h, for the isotope's tabulated quadrupole moment Q (Stone, IAEA, INDC(NDS)-0833, 2021). A site's number counts its element's sites in the structure's order."], "caution": "Some of these results are doubtful; see the notes after them.", "values": {"sites": {"La1": {"Vzz_1e21_V_per_m2": 2.06, "asymmetry": 0.95, "Vzz_axis": "along b (towards a neighbouring Pd)", "isotope": "139La", "quadrupole_coupling_size_MHz": 10.3, "highest_NQR_line_MHz": 1.99}, "La2": {"Vzz_1e21_V_per_m2": -6.47, "asymmetry": 0.18, "Vzz_axis": "along a", "isotope": "139La", "quadrupole_coupling_size_MHz": 32.2, "highest_NQR_line_MHz": 6.88}, "Pd1": {"Vzz_1e21_V_per_m2": 13.6, "asymmetry": 0.38, "isotope": "105Pd", "quadrupole_coupling_size_MHz": 216, "highest_NQR_line_MHz": 63.2}, "Pd2": {"Vzz_1e21_V_per_m2": 11.9, "asymmetry": 0.97, "isotope": "105Pd", "quadrupole_coupling_size_MHz": 189, "highest_NQR_line_MHz": 50.3}, "Zn": {"Vzz_1e21_V_per_m2": -1.62, "asymmetry": 0.07, "isotope": "67Zn", "quadrupole_coupling_size_MHz": 4.77, "highest_NQR_line_MHz": 1.43}}}, "structure": {"cell": {"a": 4.14, "b": 18.957, "c": 7.496}, "sites": [["La", "4c", 0, 0.0655, 0.25], ["La", "4c", 0, 0.8462, 0.25], ["Pd", "4c", 0, 0.2251, 0.25], ["Pd", "8f", 0, 0.434, 0.0593], ["Zn", "8f", 0, 0.3049, 0.5572]], "relaxed_in": "r²SCAN", "starting_structure": "a calculated one from the Alexandria database"}, "ground_state": {"method": "r²SCAN", "program": "our DFT code", "energy_above_hull_meV_per_atom": 9, "magnetic_order": "none"}, "notes_on_the_results": {"notes": ["The gradient at Pd1 and Pd2 is what is left of large parts that cancel. In our repeats of gradients over 0.3 × 10²¹ V/m² that passed our other checks, our DFT code's and VASP's sizes differed by over a quarter at 3 of 36 sites of Pd and 12 of 55 of Pt.", "At Pd1, Pd2 and Zn, a coarser mesh of k-points may change the gradient by up to a quarter, or by 0.04 × 10²¹ V/m² where it is small.", "Where the asymmetry is near 1, Vzz's sign and axis say little."]}, "run_times": {"this_property": ["Our DFT code, r²SCAN single point with electric field gradients, 2 runs (14 atoms): 19 s (320 k-points) and 28 s (756 k-points) on 16 vCPUs (AMD EPYC)."]}}